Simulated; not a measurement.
{"formula": "Rb2NpCl8", "space_group": "C2/m", "property": "Bader charges", "method": {"name": "r²SCAN+U (U = 1 eV on Np), with Bader's analysis of the density", "program": "our DFT code", "known_error": "In our tests on over 100 crystals, our DFT code's and VASP's mean charges of an element differed by 0.01 e in the median, and by about 0.3 e at most, in perchlorates, where our DFT code's match a calculation with all the electrons."}, "notes": ["Sites are numbered by element in the order of the structure's list, and are given only where an element's atoms differ by 0.05 e or more.", "A Bader charge is not an oxidation state: in a salt it's usually smaller, and in an alloy it also counts how the atoms share the space.", "Our own script averages the atoms' charges, and gives any maximum of the density on a bond between two like atoms of a non-metal or metalloid to those atoms.", "The values leave out spin–orbit coupling.", "The remaining notes are on the crystal's structure and ground state.", "The ground state's moments on neptunium are the spins alone, without the orbital moments that spin–orbit coupling brings. The real moments on neptunium, and their order, may be quite different, or they may vanish.", "r²SCAN+U can choose the wrong magnetic order, or give one to a crystal that really has none."], "caution": "The crystal's structure or ground state is in some doubt; see the notes after the results.", "structure": {"cell": {"a": 14.252, "b": 9.295, "c": 8.625, "beta": 124.69}, "sites": [["Rb", "4i", 0.2182, 0, 0.6025], ["Np", "2a", 0, 0, 0], ["Cl", "4i", 0.0616, 0, 0.7674], ["Cl", "4i", 0.4145, 0, 0.4161], ["Cl", "8j", 0.1534, 0.1936, 0.2174]], "relaxed_in": "r²SCAN+U (U = 1 eV on Np)", "starting_structure": "a calculated one from the Alexandria database"}, "values": {"mean_charges_e": {"Rb": 0.9, "Np": 2.37, "Cl": -0.52}, "charges_of_unlike_sites_e": {"Cl1": -0.68, "Cl2": -0.02, "Cl3": -0.69}, "mean_basin_volumes_Å3": {"Rb": 28.9, "Np": 18.3, "Cl": 34.3}}, "ground_state": {"method": "r²SCAN+U", "program": "our DFT code", "energy_above_hull_meV_per_atom": 30, "magnetic_order": "ferromagnetic", "kind_of_order_is_decided_in_this_method": false}, "notes_on_the_results": {"notes": ["The basins leave out 25% of the cell, where the density is under 0.001 electrons per bohr³.", "The remaining notes are on the crystal's structure and ground state.", "The magnetic order is undecided, since the lowest states are too close to rank with confidence. The spins lie 8.5 Å or more apart and hardly couple, so they would be paramagnetic at all but the lowest temperatures.", "The gap depends on the order: in r²SCAN+U and on the same k-points, another state, with opposed spins and no net moment, has a gap that is 0.08 eV wider."]}, "run_times": {"this_property": ["Our DFT code, r²SCAN+U single point with Bader charges (11 atoms, 100 k-points, spin-polarised): 49 s on 16 vCPUs (Intel Xeon)."]}}